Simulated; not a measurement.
{"formula": "Eu6SeO12", "space_group": "R-3", "property": "effective masses", "method": {"name": "r²SCAN without spin–orbit coupling or phonons, as the bare bands' conductivity masses, averaged over each edge's carriers at 300 K", "program": "The DFT code and BoltzTraP2 26.3.1"}, "notes": ["A carrier's mass is the harmonic mean over directions.", "The distance to the next band is the least at one k-point, among the states within 0.1 eV of the edge.", "A density-of-states mass is that of one band with both spins which would hold as many carriers.", "Spin–orbit coupling on its heavy atoms can change the masses markedly.", "The moments are held in their order, which a real crystal may have lost at 300 K. Another order, even of nearly the same energy, can halve or double a heavy mass.", "The remaining notes are on the crystal's structure and ground state.", "r²SCAN puts Eu's filled 4f levels too high, which narrows the gap of a compound of divalent Eu or closes it, and its volume can be 5% too small. It also binds trivalent Eu too weakly, by about 0.6 eV for each Eu atom beyond its usual error, in our test against measurement.", "Beside the open 4f shell of trivalent Ce, Eu or Yb, the gap in r²SCAN usually opens at the 4f levels, and was 4 to 8 times too narrow in our tests on five oxides.", "r²SCAN can choose the wrong magnetic order, or give one to a crystal that really has none."], "caution": "Some of these results are doubtful; see the notes after them.", "structure": {"cell": {"a": 9.831, "c": 9.522}, "sites": [["Eu", "18f", 0.0488, 0.2573, 0.6515], ["Se", "3a", 0, 0, 0], ["O", "18f", 0.0338, 0.2282, 0.404], ["O", "18f", 0.0448, 0.1745, 0.8946]], "relaxed_in": "r²SCAN", "starting_structure": "a guess, made by putting other elements into another crystal's structure, and relaxing or resizing it with learned potentials"}, "values": {"electron_mass_mₑ": 6.7, "electron_masses_by_direction_mₑ": {"in the ab plane": 5.1, "along c": 20}, "electron_density_of_states_mass_mₑ": 5.0, "effective_density_of_conduction_states_at_300_K_per_cm3": 2.8e+20, "conduction_bottom_at": "Γ", "distance_to_the_next_conduction_band_of_its_spin_eV": 0.02, "distance_to_the_conduction_bottom_of_the_other_spin_eV": 1.67, "hole_mass_mₑ": 7.9, "hole_masses_by_direction_mₑ": {"in the ab plane": 17, "along c": 3.8}, "hole_density_of_states_mass_mₑ": 8.1, "effective_density_of_valence_states_at_300_K_per_cm3": 5.8e+20, "valence_top_at": "Γ", "distance_to_the_next_valence_band_of_its_spin_eV": 0.01, "distance_to_the_valence_top_of_the_other_spin_eV": 1.12}, "ground_state": {"method": "r²SCAN", "program": "dft", "energy_above_hull_meV_per_atom": 1, "magnetic_order": "ferromagnetic"}, "notes_on_the_results": {"notes": ["The gap of these bands, 0.25 eV, is well under HSE06's, 3.06, so their edges may be other states than the real ones, or have other shapes.", "The remaining notes are on the crystal's structure and ground state.", "Its Eu has a moment of about 6 μB, which marks it as trivalent, or nearly so. The real trivalent ion has no moment in its ground state, since its orbital moment, which is left out here, cancels its spin. r²SCAN also puts its one empty majority-spin 4f level at or just above the Fermi level, which closes any real gap or makes it far too narrow."], "on_the_method": {"known_error": "We have no test on magnets or on bands as narrow as its electrons' and holes', whose masses depend strongly on the functional, and whose real carriers often hop as small polarons."}}, "run_times": {"this_property": ["r²SCAN single point with band energies, 8 runs (19 atoms, 192 k-points, spin-polarised): from 15 s (bands at 46 k-points) to 90 s (bands at 288 k-points) on 16 vCPUs, summing to 5.2 min.", "BoltzTraP2, band interpolation and Boltzmann transport (19 atoms, 13 bands, 377 irreducible k-points): 7 s on 4 vCPUs (Intel Xeon).", "Together these used 84 vCPU-minutes."]}}